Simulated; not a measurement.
{"formula": "CoCl2", "space_group": "R-3m", "property": "effective masses", "method": {"name": "r²SCAN+U+rVV10 without spin–orbit coupling or phonons, as the bare bands' conductivity masses, averaged over each edge's carriers at 300 K", "program": "The DFT code and BoltzTraP2 26.3.1"}, "notes": ["A carrier's mass is the harmonic mean over directions.", "The distance to the next band is the least at one k-point, among the states within 0.1 eV of the edge.", "The moments are held in their order, which a real crystal may have lost at 300 K. Another order, even of nearly the same energy, can halve or double a heavy mass.", "Values are capped at 50 mₑ. A heavier mass is only rough, and the interpolation's noise can make it far too light.", "These masses can depend strongly on the U, and with the same U two codes differed by a quarter in one of our tests. Real carriers in such a crystal may hop as small polarons, which are left out.", "The remaining notes are on the crystal's structure and ground state.", "In our tests on five chlorides and bromides, the gap in r²SCAN with a U was up to 1.5 eV too narrow.", "r²SCAN+U+rVV10 can choose the wrong magnetic order, or give one to a crystal that really has none."], "caution": "Some of these results are doubtful; see the notes after them.", "values": {"electron_mass_mₑ": 16, "electron_masses_by_direction_mₑ": {"in the ab plane": 11, "along c": "over 50"}, "electron_density_of_states_mass_mₑ": 18, "effective_density_of_conduction_states_at_300_K_per_cm3": 2e+21, "distance_to_the_next_conduction_band_of_its_spin_eV": 0.56, "hole_mass_mₑ": 2.6, "hole_masses_by_direction_mₑ": {"in the ab plane": 1.8, "along c": "over 50"}, "hole_density_of_states_mass_mₑ": 6.9, "effective_density_of_valence_states_at_300_K_per_cm3": 4.5e+20, "distance_to_the_next_valence_band_of_its_spin_eV": 0.0}, "structure": {"cell": {"a": 3.555, "c": 17.174}, "sites": [["Co", "3a", 0, 0, 0], ["Cl", "6c", 0, 0, 0.2559]], "relaxed_in": "r²SCAN+U+rVV10 (U = 2.3 eV on Co)", "starting_structure": "a measured one from the Crystallography Open Database"}, "ground_state": {"method": "r²SCAN+U+rVV10", "program": "dft", "energy_above_hull_meV_per_atom": 0, "magnetic_order": "antiferromagnetic"}, "notes_on_the_results": {"notes": ["Electrons: 11.0 mₑ in the ab plane and 9600 along c, with a harmonic mean of 16.5. Their density-of-states mass, with all bands and valleys, is 18.3 mₑ. At the edge's own wavevector, the next band of its spin lies 0.80 eV higher. Among the states within 0.1 eV of the edge, that vertical distance falls to about 0.56 eV.", "Holes: 1.77 mₑ in the ab plane and 440 along c, with a harmonic mean of 2.64. Their density-of-states mass, with all bands and valleys, is 6.90 mₑ. Two bands of one spin meet at the edge.", "The magnetic cell is twice as large as the crystal's primitive cell. That folds the bands, so the next band can be the same one, brought from another wavevector."], "on_the_method": {"known_error": "We have no test on magnets or on bands as narrow as its electrons', whose masses depend strongly on the functional and the U, and whose real carriers often hop as small polarons."}}, "run_times": {"this_property": ["r²SCAN+U+rVV10 single point with band energies, 5 runs (6 atoms, 392 k-points, spin-polarised): from 7 s (bands at 49 k-points) to 14 s (bands at 320 k-points) on 16 vCPUs (AMD EPYC), summing to 61 s.", "BoltzTraP2, band interpolation and Boltzmann transport (6 atoms, 8 bands, 551 irreducible k-points): 10 s on 4 vCPUs (AMD EPYC).", "Together these used 17 vCPU-minutes."]}}